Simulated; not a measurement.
{"step": "CH2C(O)O* → CH2CO* + O*", "face": "Cu(111)", "about": "Part of a network of reactions for the thermal atomic layer deposition of Cu on itself. The slab was cut from the crystal at rev-vdW-DF2's lattice (a = 3.608 Å), and is 6.2 Å thick, with its lowest 50% of atoms held. In rev-vdW-DF2's tests of this slab with Cl, CO and an adatom, a finer k-mesh than the energies' moved an energy of adsorption by up to 0.02 eV (1.4%), a wider cell (where the site was the same) by 0.03 eV (2.2%), and more held layers by 0.04 eV (3.0%), where the percentages are of those energies' mean size.", "method": "Plane-wave PAW DFT in our DFT code. rev-vdW-DF2 made the structures and vibrations, from starts that learned potentials proposed, and r²SCAN+rVV10, optB88-vdW and RPBE are single points on those structures. optB88-vdW is close kin to rev-vdW-DF2, so their agreement shows little, and RPBE has no dispersion, so it binds large fragments too weakly. A star marks what is adsorbed. Each fragment is alone in its cell on a clean face, where a film that grows is crowded and rough. Energies are electronic, with no zero-point energy unless they say so. The slab is Cu64, with its lowest 32 atoms held, in a cell of 0.90 nm² by 22.5 Å, with a dipole correction. Its k-mesh is 2×2 shifted for structures and 4×4 shifted for energies, which are extrapolated from a Gaussian smearing of 0.2 eV. Each energy had a search for lower electronic states. rev-vdW-DF2's also tested for a magnet, and the other methods have spin only where it found one. Wavenumbers are with the slab held still, so by the reduced mass the stretch of a bond to one of its atoms is too low, by up to about half where that atom is much the lighter. Reactants and products are each at their lowest found, and apart, from runs that aren't among those timed here. Atoms count as bonded within 1.22 times the sum of their covalent radii plus 0.1 Å, and hollows of different stacking aren't told apart.", "search": "The learned potential PET-MAD began 18 scans and 40 guesses with the bonds half made, and refined the lowest, which it also tried at 24 other places. Another learned potential climbed from 32 copies of the lowest tops. DFT tried 3 of the lowest paths, and a lower one may exist. Moves between sites and conformers are taken to be faster than the step. One calculator jumped between all these structures, which is the likely cause of any warning on its trajectory's energy.", "known_errors": ["Against 15 barriers of small molecules on Ru, Rh, Ir and NiAl, derived from measurements (three are those of functionals that match molecular beams, one of them RPBE), the mean absolute error was 0.41 eV (46% of the mean size) in rev-vdW-DF2, 0.50 (55%) in r²SCAN+rVV10, 0.35 (39%) in optB88-vdW and 0.16 (18%) in RPBE. On average rev-vdW-DF2 put the 7 from the gas 0.56 eV (77%) too low, the 5 splittings on the surface 0.29 eV (31%) too low and the 3 recombinations 0.28 eV (22%) too high. In rev-vdW-DF2, 29 differences between them of over 0.2 eV (0.87 on average) were 58% off, and 86% had the right sign. So rev-vdW-DF2 missed our pass mark (0.2 eV and 25%, with differences under 50% off and 85% right in sign). RPBE met it. Trends between faces are barely tested. No measured case had a halogen, a precursor or a large ligand, or was on Mo or a silicide.", "A random 162 steps were searched again on PET-MAD alone, about three times as hard and from another seed. In rev-vdW-DF2 its top was over 0.1 eV lower (about 14% of a typical barrier) in 24, and that much higher in 11. Only 10 of the lower ones were converged saddles that lead to the products, and those were at most 0.5 eV lower.", "As a test of the program alone, VASP made r²SCAN+rVV10 single points on the same structures for 1099 steps of smaller fragments without spin. Its barriers differed from our DFT code's by a mean 0.004 eV (0.6% of their mean size), and by at most 0.03."], "outcome": "The top is a saddle that was converged on DFT's forces, with a negative curvature along its mode. DFT relaxations from its two sides gave the structures before and after it. Those could stop at 0.05 eV/Å, so either may be a shelf and no true minimum.", "top_above_the_reactants_eV": {"rev-vdW-DF2": 0.92, "r²SCAN+rVV10": 1.09, "optB88-vdW": 0.86, "RPBE": 0.74, "range": "0.35 eV, 39% of their mean size (0.23 eV without RPBE)"}, "reaction_energy_eV": {"rev-vdW-DF2": 1.06, "r²SCAN+rVV10": 1.24, "optB88-vdW": 1.01, "RPBE": 0.75, "range": "0.49 eV, 48% of their mean size (0.23 eV without RPBE)", "signs": "agree"}, "rates": {"about": "By transition-state theory, at kT/h over the highest in free energy of the top and the two sides, with no tunnelling, diffusion or count of equivalent paths. Where two fragments meet, a constant is per site, and is to be multiplied by both coverages. The adsorbate's atoms vibrate harmonically on a rigid slab, with imaginary modes and those under 50 cm⁻¹ raised to that, which understates the entropy of what is loosely bound.", "°C": [200, 300, 400], "forward": {"rev-vdW-DF2_zero_point_change_to_the_top_eV": -0.07, "rev-vdW-DF2_prefactor_over_the_top_at_300_°C_per_s": "2.2e+13", "log10_rate_constant_per_s": {"rev-vdW-DF2": [4.0, 5.8, 7.0], "r²SCAN+rVV10": [2.1, 4.3, 5.8], "optB88-vdW": [4.6, 6.4, 7.5], "RPBE": [6.1, 7.4, 8.4], "range": [4.0, 3.1, 2.6], "range_without_RPBE": [2.5, 2.1, 1.7]}}, "backward": {"rev-vdW-DF2_zero_point_change_to_the_top_eV": 0.01, "rev-vdW-DF2_prefactor_over_the_top_at_300_°C_per_s": "5.4e+11", "log10_rate_constant_per_s": {"rev-vdW-DF2": [13.0, 12.9, 12.7], "r²SCAN+rVV10": [13.0, 12.9, 12.7], "optB88-vdW": [13.0, 12.9, 12.7], "RPBE": [11.8, 11.8, 11.7], "range": [1.2, 1.1, 1.0], "range_without_RPBE": [0.0, 0.0, 0.0]}}}, "in_rev-vdW-DF2": {"apart": {"CH2C(O)O*": "C to 1 Cu (×2); O to 2 Cu; O to 1 Cu", "CH2CO*": "C to 1 Cu", "O*": "O to 3 Cu"}, "along_the_path": {"before": {"eV_against_the_top_on_the_structures_mesh": -0.86, "parting_C4–O5_Å": 1.33, "bonded": "C to 1 Cu (×2); O to 2 Cu; O to 1 Cu"}, "top": {"eV_against_the_top_on_the_structures_mesh": 0.0, "parting_C4–O5_Å": 2.27, "bonded": "C to 1 Cu; O to 3 Cu"}, "after": {"eV_against_the_top_on_the_structures_mesh": -0.05, "parting_C4–O5_Å": 2.94, "bonded": "C to 1 Cu; O to 3 Cu"}}, "at_the_top": {"bonds_to_the_slab_Å": {"C1–Cu(s)": [2.14], "O5–Cu(s)": [1.92, 1.93, 1.94]}, "own_bonds_Å": {"C1–H2": 1.1, "C1–H3": 1.09, "C1–C4": 1.38, "C4–O6": 1.16}, "bader_charge_e": -0.9, "bader_charges_e": {"C1": -0.04, "H2": 0.08, "H3": 0.09, "C4": 1.02, "O5": -0.98, "O6": -1.07}, "work_function_eV": {"clean": 5.02, "with_it": 4.68}, "d_band_centre_of_the_bonded_atoms_when_clean_eV": -2.44, "largest_move_of_a_slab_atom_Å": 0.19, "wavenumbers_cm-1": "150i 63 79 165 200 281 359 376 452 514 554 799 995 1026 1344 2056 2992 3070", "structure_Å": "C1 0.00 0.00 2.29; H2 -0.73 -0.58 2.87; H3 -0.19 1.08 2.28; C4 1.29 -0.34 2.63; O5 2.32 1.08 1.19; O6 2.18 -0.92 3.10; Cu(s) -0.18 -0.37 0.19; Cu(s) 2.43 -0.42 -0.01; Cu(s) 1.08 1.95 0.02; Cu(s) 3.72 1.89 0.13"}}, "notes": ["In rev-vdW-DF2, r²SCAN+rVV10, optB88-vdW the top lies below the reactants or the products, so the barrier is only the rise to the higher of those."], "run_times": ["a search for a fragment's poses with the learned potential PET-MAD (70 atoms): 574 s on 16 vCPUs (Intel Xeon).", "a search for a step's saddles with the learned potential PET-MAD (70 atoms): 983 s on 16 vCPUs (AMD EPYC).", "rev-vdW-DF2 search for a saddle and its ends in our DFT code, with the learned potential PET-MAD choosing the steps (70 atoms): 736 s on 16 vCPUs (AMD EPYC).", "rev-vdW-DF2 relaxation of a slab in our DFT code (64 atoms): 33 s on 16 vCPUs (AMD EPYC).", "rev-vdW-DF2 single point on a slab in our DFT code, with a search for lower electronic states, 3 runs (64 to 70 atoms): 61 to 379 s each on 16 vCPUs (AMD EPYC, Intel Xeon).", "r²SCAN+rVV10 single point on a slab in our DFT code, with a search for lower electronic states, 2 runs (64 to 70 atoms): 156 to 245 s each on 16 vCPUs (AMD EPYC, Intel Xeon).", "optB88-vdW single point on a slab in our DFT code, with a search for lower electronic states, 2 runs (64 to 70 atoms): 51 to 108 s each on 16 vCPUs (AMD EPYC, Intel Xeon).", "RPBE single point on a slab in our DFT code, with a search for lower electronic states, 2 runs (64 to 70 atoms): 42 to 109 s each on 16 vCPUs (AMD EPYC, Intel Xeon).", "searches for saddles and their ends with a learned potential, and not DFT (70 atoms): 19 s on one shared H100.", "rev-vdW-DF2 force constants of an adsorbate by finite differences in our DFT code (70 atoms): 557 s on 16 vCPUs (AMD EPYC)."]}